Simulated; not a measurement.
{"formula": "IrGa", "space_group": "Pm-3m", "property": "vacancy", "of": {"defect": "Ir vacancy", "charge": 0}, "method": {"name": "r²SCAN supercell, relaxed in a fixed cell", "program": "dft", "known_error": "In 25 pure metals the vacancy's energy was 0.3 eV from the measured one on average and up to 1.1 eV off; no alloy or metallic compound was checked, and of magnetic compounds only two oxides, whose O vacancies were 0.3 and 0.9 eV too high."}, "notes": ["It is in a supercell of 64 atoms that repeats every 10.5 Å.", "The values leave out spin–orbit coupling.", "The remaining notes are on the crystal's structure and ground state.", "A real form can lie above another if it is made at high pressure or temperature. DFT can also misrank two forms, as r²SCAN puts rutile above anatase, and hcp Co above bcc."], "structure": {"cell": {"a": 3.026}, "sites": [["Ir", "1a", 0, 0, 0], ["Ga", "1b", 0.5, 0.5, 0.5]], "relaxed_in": "r²SCAN", "starting_structure": "a measured one from the Crystallography Open Database"}, "values": {"formation_energy_with_its_atom_put_in_its_element_eV": -0.33, "the_same_with_no_atom_moved_eV": 0.37, "element_as": "fcc Ir (space group Fm-3m)", "change_of_net_moment_muB": 0.0}, "ground_state": {"method": "r²SCAN", "program": "dft", "energy_above_hull_meV_per_atom": 11, "magnetic_order": "none"}, "notes_on_the_results": {"notes": ["Since its energy is below zero, the perfect crystal would give up some Ir to the element.", "Relaxing moves the nearest atoms: 8 Ga by 0.15 Å inwards; 6 Ir by 0.02 Å outwards.", "A learned potential (PET-OMat) gave DFT its first guess, and found no other low minimum by pushing the atoms around this vacancy.", "The remaining notes are on the crystal's structure and ground state.", "The crystal lies 11 meV per atom above another structure of this formula, one built by analogy with a form of ZrIr, in space group C2/m."]}, "run_times": {"this_property": ["The learned potential PET-OMat, relaxations of a supercell with a vacancy (63 atoms, 1 defect position): 22 s on 16 vCPUs (Intel Xeon).", "r²SCAN relaxation in a fixed cell, 2 runs (3×3×3 k-mesh): 9 s (63 atoms, 4 steps) and 35 s (64 atoms, 3 steps) on 16 vCPUs.", "r²SCAN single point, 4 runs (63 atoms): from 14 s (3×3×3 k-mesh) to 66 s (6×6×6 k-mesh) on 16 vCPUs (Intel Xeon), summing to 2.4 min.", "r²SCAN single point, 2 runs (2 atoms): 5 s (864 k-points) and 7 s (6,912 k-points) on 4 vCPUs (Intel Xeon).", "Together these used 57 vCPU-minutes.", "Its runs, timed or not, include those on the perfect crystal, but not any shared ones behind its element's energy."]}}